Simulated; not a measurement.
{"formula": "Cd(BH4)2", "space_group": "P4_2nm", "property": "Seebeck coefficient against doping and temperature", "of": {"carriers": "electrons"}, "method": {"name": "Boltzmann equation at a constant relaxation time, on HSE06's bands with spin–orbit coupling, as our own script fitted them to its levels and r²SCAN's", "program": "The DFT code and BoltzTraP2 26.3.1", "known_error": "In our only tests with gaps over 1 eV in r²SCAN, on three oxides and TiCoSb, whose gaps reach 2.2 eV, it fell short of all 14 measured coefficients, typically by a third."}, "notes": ["BoltzTraP2 interpolated the bands from 139 k-points that symmetry leaves distinct, and misses further points near the edges by about 2 meV.", "Each mass is that of one parabolic band with as many electrons and the same conductivity or Seebeck coefficient.", "The values without an axis are for grains of all orientations side by side.", "While one sign of carrier conducts, the coefficient depends on how the relaxation time changes with energy, and not on its length. The second set of values has scattering in proportion to the density of states, which in doped crystals missed measurements by more, nearly always falling short, and sometimes had the wrong sign.", "Doping only moves the Fermi level in the static crystal's bands, which is crude at 10²¹ per cm³. Phonon drag and polarons are left out, and whether the crystal can be so doped or so heated isn't calculated.", "The remaining notes are on the crystal's structure and ground state.", "The gap in r²SCAN is typically 20 to 30% too narrow, by our tests."], "caution": "Some of these results are doubtful; see the notes after them.", "structure": {"cell": {"a": 6.014, "c": 5.771}, "sites": [["Cd", "2a", 0, 0, 0], ["B", "4c", 0.2291, 0.2291, 0.2683], ["H", "4c", 0.2042, 0.2042, 0.4733], ["H", "4c", 0.3669, 0.3669, 0.2016], ["H", "8d", 0.054, 0.3017, 0.1892]], "relaxed_in": "r²SCAN", "starting_structure": "a calculated one from the Materials Project"}, "values": {"net_doping_per_cm3": [1e+18, 1e+19, 1e+20, 1e+21], "seebeck_coefficient_microvolt_per_K": {"300 K": [-384, -195, -65, null], "600 K": [-482, -288, -128, null], "900 K": [-550, -354, -180, null]}, "seebeck_coefficient_with_scattering_by_density_of_states_microvolt_per_K": {"300 K": [-333, -151, -26, null], "600 K": [-420, -227, -64, null], "900 K": [-473, -278, -102, null]}, "seebeck_coefficient_by_axis_microvolt_per_K": {"a": {"300 K": [-384, -195, -64, null], "600 K": [-481, -287, -128, null], "900 K": [-549, -353, -179, null]}, "c": {"300 K": [-384, -196, -65, null], "600 K": [-483, -289, -131, null], "900 K": [-552, -357, -183, null]}}, "conductivity_over_relaxation_time_1e18_per_ohm_m_s": {"300 K": [0.065, 0.64, 5.9, null], "600 K": [0.062, 0.61, 5.8, null], "900 K": [0.058, 0.58, 5.5, null]}, "conductivity_over_relaxation_time_by_axis_1e18_per_ohm_m_s": {"a": {"300 K": [0.072, 0.72, 6.6, null], "600 K": [0.069, 0.68, 6.4, null], "900 K": [0.065, 0.64, 6.1, null]}, "c": {"300 K": [0.051, 0.5, 4.7, null], "600 K": [0.048, 0.48, 4.6, null], "900 K": [0.046, 0.46, 4.4, null]}}, "fermi_level_above_the_conduction_band_bottom_eV": {"300 K": [-0.05, 0.02, 0.17, null], "600 K": [-0.16, -0.03, 0.15, null], "900 K": [-0.29, -0.11, 0.12, null]}, "conductivity_mass_in_electron_masses": {"300 K": [0.43, 0.44, 0.47, null], "600 K": [0.46, 0.46, 0.49, null], "900 K": [0.48, 0.48, 0.51, null]}, "seebeck_mass_in_electron_masses": {"300 K": [0.43, 0.43, 0.47, null], "600 K": [0.46, 0.46, 0.53, null], "900 K": [0.52, 0.52, 0.58, null]}, "highest_power_factor_over_relaxation_time_1e10_W_per_m_K2_s": {"300 K": 3.3, "600 K": 11, "900 K": 22}, "doping_at_that_power_factor_per_cm3": {"300 K": 3e+20, "600 K": 4e+20, "900 K": 4e+20}, "seebeck_coefficient_at_that_power_factor_microvolt_per_K": {"300 K": -45, "600 K": -79, "900 K": -105}, "with_a_coefficient_of_at_least_100_microvolt_per_K": {"highest_power_factor_over_relaxation_time_1e10_W_per_m_K2_s": {"300 K": 2.7, "600 K": 11}, "doping_at_that_power_factor_per_cm3": {"300 K": 3e+19, "600 K": 2e+20}, "seebeck_coefficient_at_that_power_factor_microvolt_per_K": {"300 K": -130, "600 K": -101}}, "gap_of_these_bands_eV": 5.15}, "ground_state": {"method": "r²SCAN", "program": "dft", "energy_above_hull_meV_per_atom": 34, "magnetic_order": "none"}, "notes_on_the_results": {"notes": ["The bands are r²SCAN's, corrected by a fit to HSE06's own levels at 43 k-points. Near the edges the fit misses a point that is left out of it by about 2 meV, on average.", "The bands have a gap of 5.15 eV, against a gap of 4.29 eV in r²SCAN with spin–orbit coupling.", "Within 0.3 eV of their bottom, the conduction bands have minima at Γ (one valley) and at A (one valley, 0.21 eV higher). Valleys with a barrier of under 15 meV between them count as one.", "A null Seebeck coefficient at one doping is where the Fermi level would lie over 0.5 eV beyond the gap, which wasn't calculated.", "The highest power factor is sought among the dopings of 10¹⁷ to 10²¹ per cm³ that give the coefficient the carriers' own sign, and leave the Fermi level within 0.5 eV of the gap. At 300 and 600 K its coefficient is under 100 μV/K in size, so the carriers' own conduction of heat would leave a poor thermoelectric."]}, "run_times": {"this_property": ["r²SCAN+SOC single point with band energies, 5 runs (22 atoms, 48 k-points): from 6 s (bands at 4 k-points) to 17 s (bands at 35 k-points) on 16 vCPUs, summing to 65 s.", "Gaussian-process model of a hybrid's correction to the bands, 3 runs: 2 to 3 s each on 4 vCPUs (AMD EPYC), summing to 7 s.", "HSE06+SOC single point with band energies, 2 runs (22 atoms, 36 k-points, light settings): 70 s (bands at 15 k-points) and 3.5 min (bands at 19 k-points) on 16 vCPUs.", "BoltzTraP2, band interpolation and Boltzmann transport (22 atoms, 18 bands, 139 irreducible k-points): 7 s on 4 vCPUs (AMD EPYC).", "BoltzTraP2, band interpolation and search for valleys (22 atoms, 18 bands, 139 irreducible k-points): 3 s on 4 vCPUs (AMD EPYC).", "Together these used 92 vCPU-minutes."]}}